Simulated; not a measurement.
{"formula": "SrCu2O2", "space_group": "I4_1/amd", "property": "point defect", "of": {"defect": "Li on Sr's site"}, "method": {"name": "HSE06 supercell at one k-point, with the atoms held where r²SCAN left them after a search in PBEsol, and corrected for its size", "program": "VASP 6.6.1, with our DFT code for the band gap and the permittivities, and pydefect 0.10.1 for the correction", "known_error": "Only two deep acceptors' levels were checked, which were 0.06 and 0.13 eV deeper than measured."}, "notes": ["Charges from +1 to −1 were calculated, in a supercell of 50 atoms whose images lie 9.8 Å apart. There, at one mean-value k-point, away from Γ, VASP relaxed six defect structures with PBEsol, and then, with r²SCAN, the best at each charge that the defect held. A relaxation stops, often at its first step in the second functional, once it is predicted to gain under 4 meV more in the first or 8 meV in the second, and that gain is counted. One that runs out of steps may have up to 50 meV left. The size correction (after Kumagai and Oba) uses a static permittivity of 8.8 to 15.9 by axis.", "The remaining notes are on the crystal's structure and ground state.", "r²SCAN binds monovalent Cu in oxides too weakly against divalent Cu and the metal, by about 0.1 eV for each Cu atom in our test against measurement. So it makes Cu₂O unstable against CuO and Cu, though the real one is stable.", "r²SCAN puts Cu's and Ag's filled d levels too high, so such a compound's gap is typically 0.8 to 1.5 eV too narrow, and can close."], "caution": "Some of these results are doubtful; see the notes after them.", "values": {"host_band_gap_eV": 3.19, "stable_charges": [0, -1], "transition_levels": [{"charges": "0/-1", "above_valence_band_eV": null, "below_conduction_band_eV": null}]}, "structure": {"origin_choice": 2, "cell": {"a": 5.459, "c": 9.795}, "sites": [["Sr", "4a", 0, 0.75, 0.125], ["Cu", "8d", 0, 0, 0.5], ["O", "8e", 0, 0.25, 0.1251]], "relaxed_in": "r²SCAN", "starting_structure": "a calculated one from the Materials Project"}, "ground_state": {"method": "r²SCAN", "program": "our DFT code", "energy_above_hull_meV_per_atom": 29, "magnetic_order": "none"}, "notes_on_the_results": {"notes": ["VASP then ran HSE06 on two of the defect's structures and on the perfect cell, with the atoms held. Those are the states that were stable in r²SCAN or might become so, and the hybrid hasn't tested any other charge. The valence-band top is the perfect cell's highest level, moved by r²SCAN's step from its k-point to the true top, and the gap of 3.2 eV is HSE06's by our DFT code.", "A carrier is widely spread in the hybrid. In so small a cell its exchange with itself and the size correction then make its level too deep, so that isn't settled. In our tests such acceptors came out 0.15 to 0.35 eV deeper than measured.", "As the Fermi level rises through the gap, the defect's charge goes from 0 to −1. (0/−1) isn't settled, and came out 0.37 eV above the valence-band top and 2.82 eV below the conduction-band bottom. No positive state was found to be stable in the gap.", "Counting from the valence-band top, the study from r²SCAN's energies, in the same gap, has (0/−1) not settled.", "At a charge of −1, it has 4 O at 2.07 to 2.92 Å, where Sr had 6 O at 2.45 to 2.73 Å (of which 2 O are now 3.09 Å away). At a charge of 0, with one unpaired electron and 66% of the atoms' spin on four Cu, it has 4 O at 2.08 to 2.91 Å, where Sr had 6 O at 2.45 to 2.73 Å (of which 2 O are now 3.08 Å away).", "At a charge of 0 a carrier has a wide orbital, which in so small a cell gains up to 0.18 eV too much by exchange with itself, so it may be bound that much less. At a charge of 0 the structure wasn't relaxed in the hybrid, and may spread the hole too far in so polar a crystal, so its level may be deeper.", "Places off the site weren't searched at a charge of −1, and so small an ion may lie lower at one. Only the nearest neighbours are listed, so longer bonds may be left out.", "HSE06 often makes so wide a gap too narrow, by a few tenths of an eV or, in the widest, by over 2 eV, so levels may lie further from one edge or both than is given, and one just inside the true gap may be missed."]}, "run_times": {"this_property": ["Our DFT code, r²SCAN single point (10 atoms, 75 k-points): 5 s on 4 vCPUs (Intel Xeon Platinum 8488C).", "Our DFT code, HSE06 single point (10 atoms, 75 k-points): 12 s on 16 vCPUs (AMD EPYC).", "Our DFT code, r²SCAN single point with band energies (10 atoms, 147 k-points, bands at 4 k-points): 7 s on 4 vCPUs (AMD EPYC).", "Our DFT code, r²SCAN DFPT Γ-point phonons, permittivity and Born charges with their ground state (10 atoms, 5×5×5 k-mesh, further k-points of its own for the field's response): 24 s on 16 vCPUs (AMD EPYC).", "pydefect, finite-size charge corrections, 10 runs: 2 to 3 s each on 4 vCPUs, summing to 24 s.", "Its runs, timed or not, include those on the perfect crystal, and the semilocal search for the defect's structures."]}}